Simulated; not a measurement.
{"formula": "ZrMnSi2", "space_group": "Immm", "property": "relaxed structure and formation energy", "method": {"name": "r²SCAN", "program": "dft", "known_error": "On magnetic metals in our tests, it missed measured formation enthalpies by 0.08 eV per atom and volumes by 2% on average."}, "notes": ["A learned potential took the relaxation's first steps, and DFT finished it. No distortion of lower symmetry was looked for, except any that an order of spins or orbitals brings, so the crystal may be unstable against one.", "The hull is built from a list of measured and predicted phases of these elements, in the same method. Most of those were relaxed by a learned potential and then loosely by DFT, which in a few left the potential's cell as it was.", "In our tests the cohesive energies of 22 transition metals missed by 0.4 eV per atom on average, and a compound carries its elements' errors in proportion.", "The states at the Fermi level are averaged over about 0.1 eV.", "A label such as Zr1 counts that element's sites, in the structure's order.", "The formation energy is relative to ω-Zr (lower in r²SCAN than its usual form), antiferromagnetic δ-Mn (lower in r²SCAN than its usual form) and diamond Si.", "Our list of phases has no other structure of this formula, so none was compared.", "r²SCAN can give a metal moments that are too large, or that the real one lacks, and can choose the wrong order."], "values": {"formation_energy_eV_per_atom": -0.648, "energy_above_hull_meV_per_atom": 8, "cohesive_energy_eV_per_atom": 5.21, "band_gap_eV": 0.0, "states_at_fermi_level_per_eV_per_atom": 0.36, "unenhanced_sommerfeld_coefficient_mJ_per_K2_per_mol_of_atoms": 0.84, "density_g_per_cm3": 5.67, "volume_Å3_per_atom": 14.82, "magnetic_order": "antiferromagnetic", "kind_of_order_is_decided_in_this_method": true, "net_moment_μB_per_formula_unit": 0.0, "dimensions_of_bonding": 3, "is_polar": false, "nearest_neighbours_Å": {"Si–Si": 2.35, "Mn–Si": 2.38, "Zr–Si": 2.73}, "neighbours": {"Zr1": "7 Si at 2.73 to 2.86 Å, 6 Mn (4 at 3.03 and 2 at 3.16 Å) and 4 Zr at 3.32 Å", "Zr2": "8 Si at 2.77 to 2.89 Å, 4 Mn (2 at 3.00 and 2 at 3.06 Å) and 3 Zr (1 at 3.29 and 2 at 3.32 Å)", "Mn1": "6 Si (2 at 2.38, 2 at 2.40 and 2 at 2.54 Å) and 6 Zr (4 at 3.06 and 2 at 3.16 Å) [distorted icosahedron]", "Mn2": "6 Si (2 at 2.45, 2 at 2.47 and 2 at 2.50 Å), 2 Mn at 2.58 Å and 4 Zr (2 at 3.00 and 2 at 3.03 Å) [icosahedron]", "Si1": "2 Mn at 2.40 Å, 2 Si at 2.49 and 2.68 Å and 6 Zr (2 at 2.79 and 4 at 2.82 Å)", "Si2": "2 Mn at 2.38 Å, 2 Si at 2.48 and 2.69 Å and 4 Zr at 2.89 Å", "Si3": "4 Mn at 2.50 Å and 3 Zr (1 at 2.73 and 2 at 2.77 Å)", "Si4": "4 Mn at 2.45 Å, 4 Zr (2 at 2.80 and 2 at 2.86 Å) and 2 Si at 2.86 Å", "Si5": "2 Si at 2.35 and 2.86 Å, 3 Mn (2 at 2.47 and 1 at 2.54 Å) and 3 Zr (1 at 2.78 and 2 at 2.83 Å)"}, "lowest_mixture_of_other_formulas": [{"formula": "MnSi", "space_group": "P2_13", "share_of_atoms": 0.5, "formation_energy_eV_per_atom": -0.332, "structure_is_from": "the Materials Project"}, {"formula": "ZrSi", "space_group": "Cmcm", "share_of_atoms": 0.5, "formation_energy_eV_per_atom": -0.98, "structure_is_from": "the Materials Project"}], "energy_above_that_mixture_meV_per_atom": 8}, "measured": ["Measured at an unlisted temperature: a = 5.167 Å, b = 7.892 Å and c = 17.324 Å (Venturini et al., Journal of the Less-Common Metals 87, 21, 1982; COD 1535986). The relaxed volume is 0.7% larger. In the measured cell, the relaxed fractional coordinates put every atom within 0.03 Å of its measured place.", "Measured: volume 14.72 Å³/atom (diffraction)."], "structure": {"cell": {"a": 5.164, "b": 7.913, "c": 17.412}, "sites": [["Zr", "4i", 0, 0, 0.1408], ["Zr", "8l", 0, 0.2571, 0.4055], ["Mn", "4g", 0, 0.2518, 0], ["Mn", "8k", 0.25, 0.25, 0.25], ["Si", "4e", 0.2594, 0, 0], ["Si", "4f", 0.2603, 0.5, 0], ["Si", "4i", 0, 0, 0.2977], ["Si", "4j", 0.5, 0, 0.2117], ["Si", "8l", 0, 0.3518, 0.1384]], "relaxed_in": "r²SCAN", "before_relaxation": {"source": "a measured one from the Crystallography Open Database", "space_group": "Immm", "cell": {"a": 5.167, "b": 7.892, "c": 17.324}, "sites": [["Zr", "4i", 0, 0, 0.1409], ["Zr", "8l", 0, 0.2581, 0.4057], ["Mn", "4g", 0, 0.253, 0], ["Mn", "8k", 0.25, 0.25, 0.25], ["Si", "4e", 0.255, 0, 0], ["Si", "4f", 0.259, 0.5, 0], ["Si", "4i", 0, 0, 0.299], ["Si", "4j", 0.5, 0, 0.21], ["Si", "8l", 0, 0.353, 0.1369]]}}, "notes_on_the_results": {"notes": ["The relaxed crystal is itself among the listed phases, one from the Materials Project, and the Materials Project or the COD lists a sample in its space group."]}, "run_times": {"relaxation_and_ground_state": ["r²SCAN single point (24 atoms, 36 k-points, spin-polarised): 85 s on 4 vCPUs (Intel Xeon).", "r²SCAN single point, 29 runs: from 7 s (24 atoms, 135 k-points, light settings) to 15 min (24 atoms, 135 k-points, spin-polarised, light settings) on 16 vCPUs (AMD EPYC), summing to 58 min.", "r²SCAN relaxation, 4 runs (spin-polarised): from 2.9 min (24 atoms, 135 k-points, 8 steps) to 7.2 min (48 atoms, 64 k-points, 7 steps) on 16 vCPUs (AMD EPYC), summing to 17 min.", "r²SCAN single point with band energies (48 atoms, 140 k-points, bands at 96 k-points, spin-polarised): 7.2 min on 16 vCPUs (AMD EPYC).", "Together these used 22 vCPU-hours."]}}